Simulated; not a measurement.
{"formula": "ScVTe2O8", "space_group": "P2_1/c", "property": "point defect", "of": {"defect": "V vacancy"}, "method": {"name": "r²SCAN+rVV10 supercell at one k-point, searched from several starting structures in PBEsol, corrected for its size, and set against HSE06's band edges", "program": "VASP 6.6.1, with our DFT code for the band edges and the permittivity, and pydefect 0.10.1 for the correction"}, "notes": ["Charges from +3 to −5 were calculated, in a supercell of 96 atoms whose images lie 9.3 Å apart. There, at one mean-value k-point, away from Γ, VASP relaxed 76 defect structures with PBEsol, and then, with r²SCAN+rVV10, the best at each charge that the defect held. A relaxation stops, often at its first step in the second functional, once it is predicted to gain under 4 meV more in the first or 8 meV in the second, and that gain is counted. One that runs out of steps may have up to 50 meV left. The size correction (after Kumagai and Oba) uses a static permittivity of 14 to 26 by axis.", "Each charge's spin was chosen at a k-point that splits degenerate levels, and in PBEsol unless another came close there, so a higher one may be the true one. Only the nearest neighbours are listed, so longer bonds may be left out.", "The remaining notes are on the crystal's structure and ground state.", "In our tests on thirteen oxides of pentavalent V, the gap in r²SCAN was from 13% narrower than the measured one to 30% wider, and more often wider."], "caution": "Some of these results are doubtful; see the notes after them.", "structure": {"cell": {"a": 7.786, "b": 5.072, "c": 17.851, "beta": 112.03}, "sites": [["Sc", "4e", 0.0205, 0.2278, 0.1745], ["V", "4e", 0.2891, 0.2091, 0.4273], ["Te", "4e", 0.2059, 0.6551, 0.0663], ["Te", "4e", 0.3505, 0.7389, 0.2798], ["O", "4e", 0.0309, 0.0986, 0.5708], ["O", "4e", 0.1043, 0.0877, 0.904], ["O", "4e", 0.1152, 0.5641, 0.2521], ["O", "4e", 0.2426, 0.5656, 0.8614], ["O", "4e", 0.2621, 0.0359, 0.2156], ["O", "4e", 0.3424, 0.0926, 0.5295], ["O", "4e", 0.3633, 0.5705, 0.1763], ["O", "4e", 0.46, 0.1262, 0.919]], "relaxed_in": "r²SCAN+rVV10", "starting_structure": "a calculated one from the Materials Project"}, "values": {"stable_charges": null, "transition_levels": null, "formation_energy_with_fermi_level_at_valence_band_top_eV": null, "formation_energy_with_fermi_level_in_mid_gap_eV": null}, "ground_state": {"method": "r²SCAN+rVV10", "program": "our DFT code", "energy_above_hull_meV_per_atom": 0, "magnetic_order": "none"}, "notes_on_the_results": {"notes": ["The band edges are HSE06's, by our DFT code, 4.0 eV apart. Aligned by the mean electrostatic potential, HSE06's valence-band top lies 0.52 eV below r²SCAN+rVV10's, and its conduction-band bottom 0.50 eV above r²SCAN+rVV10's, whose gap is 2.97 eV with the supercell's settings. These values leave out spin–orbit coupling, which hardly changes the ground state's gap. Unless it is said below, a deep level stays put while those edges move, so its depth changes by that edge's shift.", "The defect's levels aren't settled, since at a charge of −1 a run didn't finish or didn't settle, and at a charge of +3 and +1 the whole cell rearranged. Started from the same rearrangement, the perfect supercell gains nothing that matters in PBEsol, so the rearrangement is the defect's own, and reaches too far for this cell.", "The study goes on without counting those runs of the defect, so none of the numbers below is settled. As the Fermi level rises through the gap, the defect's charge goes from +3 to +2, then −1, then −3, then −5. (+3/+2) lies 0.44 eV above the valence-band top and 3.56 eV below the conduction-band bottom. (+2/−1) lies 1.42 eV above the valence-band top and 2.57 eV below the conduction-band bottom. It takes more than one electron at once (negative U), and there the charge +1 lies 0.55 eV higher and 0 lies 0.10 eV higher. (−1/−3) lies 2.34 eV above the valence-band top and 1.66 eV below the conduction-band bottom. It takes more than one electron at once (negative U), and there the charge −2 lies 0.37 eV higher. (−3/−5) lies 2.43 eV above the valence-band top and 1.57 eV below the conduction-band bottom. It takes more than one electron at once (negative U), and there the charge −4 lies 0.40 eV higher with its hole self-trapped (and its self-interaction taken out).", "At a charge of −5, one O atom nearby moves 1.0 Å away from the site, and then has 1 Te at 1.88 Å and 1 Sc at 2.01 Å, while 4 other O atoms move 0.5 to 0.9 Å. At a charge of −3, one O atom nearby moves 1.3 Å away from the site, and then has 1 Te at 1.82 Å, while 4 other O atoms move 0.7 to 0.9 Å. At a charge of −1, with two unpaired electrons and 93% of the atoms' spin on two O, its 4 nearest O (at first 1.62 to 1.81 Å away) move by up to 0.2 Å outwards and 0.7 Å inwards, and two O have formed a bond of 1.23 Å. At a charge of +2, with three unpaired electrons and 96% of the atoms' spin on four O, one O atom nearby moves 1.0 Å, and then has 1 O at 1.31 Å, while 4 other O atoms move 0.5 to 1.0 Å, and 4 atoms have between them formed 2 O–O bonds of 1.22 to 1.31 Å. At a charge of +3, one O atom nearby moves 1.9 Å, into the empty site, and then has 2 O at 1.26 to 1.41 Å, while one other O atom moves 1.0 Å.", "Formation energy, not settled: 4.59 eV with the Fermi level in mid-gap (1.88 eV at the valence-band top and −3.86 eV at the conduction-band bottom), under the conditions of growth that favour the defect most, with a chemical potential, counted from the element at 0 K, of −6.23 eV for V, in equilibrium with O₂ gas at 1000 K and 1 bar, solid TeO₂ from the Materials Project and solid Sc₂TeO₆ from the Materials Project. Under the conditions that favour it least, it costs 1.50 eV more. Where the energy is below zero, the defect would form until it had moved the Fermi level.", "At a charge of −2 the defect can capture an electron from the conduction-band bottom, which frees 2.03 eV. Its luminescence isn't settled, since the run at a charge of −3 with the atoms held didn't finish. This capture is at the level (−2/−3), 1.97 eV above the valence-band top and 2.03 eV below the conduction-band bottom. That isn't among the levels above, since the state at a charge of −2 misses being stable by 0.37 eV where it comes nearest. In that state, with one unpaired electron and 96% of the atoms' spin on two O, its 4 nearest O (at first 1.62 to 1.81 Å away) move by up to 0.2 Å outwards and 0.1 Å inwards, and two O have formed a bond of 1.33 Å.", "At a charge of +3, +1, −1 and −3 at least one starting structure didn't settle, or rearranged the whole cell, and is left out. At a charge of −3 or above, the vacancy's holes can bond the anions around it in many ways. So further starting structures brought those anions together, or moved one towards the empty site. The most promising new structures, if any, were also relaxed in r²SCAN+rVV10, and count where it finds them clearly lower. A still lower one isn't ruled out. At a charge of −5 the correction for the cell's size is 2.3 eV. It takes the charge as a point, and hasn't been tested here at so high a charge, so what rests on that state is less sure than usual.", "These further numbers aren't settled. Another state at a charge of +3 isn't counted, since the whole cell rearranged. If it is counted, then by r²SCAN+rVV10's own states, at +3, +2, +1, 0, −1, −2, −3, −4 and −5, without the trapped one, (+3/+2) lies 0.77 eV above the valence-band top."], "on_the_method": {"known_error": "This sort of defect wasn't checked systematically, but donors' levels deeper than 0.1 eV were 0.4 eV from measured ones on average, and anion vacancies' 0.6 eV; formation energies were 0.5 eV off for Schottky and Frenkel pairs, nearly all in halides, and a like calculation of neutral oxygen vacancies was 0.8 eV off."}}, "run_times": {"this_property": ["Our DFT code, r²SCAN single point, 2 runs (48 atoms): 14 s (18 k-points) and 27 s (70 k-points) on 16 vCPUs (AMD EPYC).", "Our DFT code, r²SCAN single point with band energies, 3 runs (48 atoms, 18 k-points): from 30 s (bands at 42 k-points) to 32 s (bands at 33 k-points) on 16 vCPUs (AMD EPYC), summing to 92 s.", "Our DFT code, HSE06 single point with band energies (48 atoms, 8 k-points, bands at 4 k-points): 4.1 min on 16 vCPUs (AMD EPYC).", "Our DFT code, r²SCAN single point with band energies (48 atoms, 32 k-points, bands at 4 k-points): 28 s on 16 vCPUs (Intel Xeon).", "Our DFT code, r²SCAN DFPT Γ-point phonons, permittivity and Born charges with their ground state (48 atoms, 18 k-points, further k-points of its own for the field's response): 5.2 min on 16 vCPUs (Intel Xeon).", "pydefect, finite-size charge corrections, 93 runs: 2 to 7 s each on 4 vCPUs (AMD EPYC), summing to 4.6 min.", "Its runs, timed or not, include those on the perfect crystal, and any on an element, but not those behind its hull of competing phases."]}}